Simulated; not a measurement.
{"formula": "NbP4O12", "space_group": "C2/c", "property": "band gap", "method": {"name": "HSE06, without phonons or spin–orbit coupling", "program": "dft", "known_error": "In our one test on a magnet of a 4d or 5d metal HSE06's gap was about 2 eV wider than the measured one, and in 44 magnetic insulators of 3d metals it missed by 0.7 eV on average."}, "notes": ["An atomic sphere holds only a third to three quarters of a 4d or 5d ion's spin.", "Coordinates of k are in the reciprocal axes of the conventional cell.", "The remaining notes are on the crystal's structure and ground state.", "r²SCAN can choose the wrong magnetic order, or give one to a crystal that really has none."], "structure": {"cell": {"a": 11.952, "b": 8.305, "c": 10.176, "beta": 117.49}, "sites": [["Nb", "4c", 0.25, 0.25, 0], ["P", "8f", 0.0161, 0.2392, 0.4736], ["P", "8f", 0.176, 0.002, 0.6973], ["O", "8f", 0.0444, 0.3797, 0.4109], ["O", "8f", 0.0482, 0.0938, 0.1458], ["O", "8f", 0.0689, 0.2508, 0.95], ["O", "8f", 0.1426, 0.1512, 0.5891], ["O", "8f", 0.2316, 0.3988, 0.826], ["O", "8f", 0.2168, 0.0595, 0.8518]], "relaxed_in": "r²SCAN", "starting_structure": "a calculated one from the Materials Project"}, "values": {"band_gap_eV": 2.37, "gap_type": "direct", "valence_top_at": "zone-boundary point k = (1, 0, 0)", "conduction_bottom_at": "zone-boundary point k = (1, 0, 0)", "least_direct_gap_eV": 2.37, "sizes_of_the_largest_moments_within_atomic_spheres_μB": {"Nb": 0.49}}, "ground_state": {"method": "r²SCAN", "program": "dft", "energy_above_hull_meV_per_atom": 40, "band_gap_eV": 0.95, "magnetic_order": "antiferromagnetic"}, "notes_on_the_results": {"notes": ["The valence bands are as high at the zone-boundary point k = (0.5, 0.5, 0), to within 0.01 eV.", "The remaining notes are on the crystal's structure and ground state.", "Another structure of this formula, one from the Materials Project in space group C2/c too but with its atoms arranged differently, lies 24 meV per atom below the crystal."]}, "run_times": {"this_property": ["HSE06 single point with band energies (34 atoms, 18 k-points, bands at 6 k-points, spin-polarised): 1.9 min on 16 vCPUs (Intel Xeon)."]}}